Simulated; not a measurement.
{"step": "MoF6* → MoF5* + F*", "covered_by": "F*, 12 in the cell, or 10.8 a nm²", "face": "Mo(321)", "about": "Part of a network of reactions for the thermal atomic layer deposition of Mo on itself. The slab was cut from the crystal at rev-vdW-DF2's lattice (a = 3.149 Å), and is 8.2 Å thick, with its lowest 45% of atoms held. It has narrow (110) terraces, between close-packed steps. In rev-vdW-DF2's tests of this slab with Cl, CO and an adatom, a finer k-mesh than the energies' moved an energy of adsorption by up to 0.02 eV (0.9%), a wider cell (where the site was the same) by 0.010 eV (0.5%), and more held layers by 0.007 eV (0.4%), where the percentages are of those energies' mean size.", "method": "Plane-wave PAW DFT in our DFT code. rev-vdW-DF2 made the structures and vibrations, from starts that learned potentials proposed, and r²SCAN+rVV10, optB88-vdW and RPBE are single points on those structures. optB88-vdW is close kin to rev-vdW-DF2, so their agreement shows little. RPBE has no dispersion, so it binds large fragments too weakly, to the slab and to each other. A star marks what is adsorbed. Energies are electronic, with no zero-point energy unless they say so. PET-MAD ran with D3 dispersion. The slab is Mo66, with its lowest 30 atoms held, in a cell of 1.11 nm² by 27.5 Å, with a dipole correction. Its k-mesh is 2×2 shifted for structures and 3×3 for energies, which are extrapolated from a Gaussian smearing of 0.2 eV. Each energy had a search for lower electronic states. rev-vdW-DF2's also tested for a magnet, and the other methods have spin only where it found one. In a bond or a structure the slab's atoms are marked (s) and the layer's (l), and z is from the slab's highest atom under the layer alone. Atoms count as bonded within 1.22 times the sum of their covalent radii plus 0.1 Å, and hollows of different stacking aren't told apart. Wavenumbers are with the slab held still, so by the reduced mass the stretch of a bond to one of its atoms is too low, by up to about half where that atom is much the lighter. The layer is held still too, so the stretch of a heavy atom's bond to one of its light atoms can be several times too low. The layer's copies are spectators, and whatever the equation names is added to them. Every structure has that same count, which stay whole on the slab but are arranged anew, and its energy is taken against the layer alone, as its own search arranged it, which needn't be the lowest way. What is added can squeeze the spectators into the rest of a small cell, which can cost more than on a wide face at this coverage. Only a metal atom that is added, bare or in a complex, may bond to spectators, and not if one of its ligands is their like. Any other bond to one counts as another species, and so as another step. Whether such a layer would form, or last at a process's temperature, isn't tested here. Each reactant and product is at its lowest found, in a cell of its own with the whole layer. But MoF6* was sought by landing the free molecule, so a lower form may lie behind a barrier. A path may pass through such a form, and the values still count from the given one.", "the_layer_alone_in_rev-vdW-DF2": {"copies_by_their_bonds": {"F to 2 Mo": 6, "F to 3 Mo": 6}}, "search": "The learned potential PET-MAD began 18 scans and 40 guesses with the bonds half made, tried tops in 64 further arrangements of the spectators, and refined the lowest. DFT tried 1 of its lowest paths, and a lower one may exist. Moves between sites, of the spectators too, are taken to be faster than the step.", "known_errors": ["Against 15 barriers of small molecules on Ru, Rh, Ir and NiAl, derived from measurements (three are those of functionals that match molecular beams, one of them RPBE), the mean absolute error was 0.41 eV (46% of the mean size) in rev-vdW-DF2, 0.50 (55%) in r²SCAN+rVV10, 0.35 (39%) in optB88-vdW and 0.16 (18%) in RPBE. On average rev-vdW-DF2 put the 7 from the gas 0.56 eV (77%) too low, the 5 splittings on the surface 0.29 eV (31%) too low and the 3 recombinations 0.28 eV (22%) too high. In rev-vdW-DF2, 29 differences between them of over 0.2 eV (0.87 on average) were 58% off, and 86% had the right sign. So rev-vdW-DF2 missed our pass mark (0.2 eV and 25%, with differences under 50% off and 85% right in sign). RPBE met it. Trends between faces are barely tested. No measured case had a halogen, a precursor or a large ligand, or was on Mo or a silicide.", "In all 26 whole reactions that were checked against tabulated enthalpies (of metal halides, carbonyls and RuO₄), all four methods put the way from the gaseous precursor to the film too far uphill, by a mean 1.6 to 1.9 eV a molecule (47% to 57% of the mean size). Their spread doesn't show this error, and how it's shared among the steps is unknown.", "That check is of clean faces. Among spectators only two values were checked, water's binding among O on Ru and CO's barrier to burning among O on Rh (with 0.44 of a layer, against the measured 0.5), and the mean absolute error was 0.18 eV (20% of the mean size) in rev-vdW-DF2, 0.33 (37%) in r²SCAN+rVV10, 0.18 (21%) in optB88-vdW and 0.27 (30%) in RPBE. These are too few for a pass.", "A lower arrangement may exist. A fragment that is no step's reactant has seldom had such a start.", "Of 161 random states and tops on covered faces, a search twice as long from another seed found one lower by over 0.1 eV for 29 (18%), by 1.12 eV at most, and only a higher one for 25. It found one for 1 of the 2 that had none.", "In 14 random cases with no spin in the narrower cells, VASP's r²SCAN+rVV10 gave the saddles' heights over their two ends within 0.008 eV of this program's on average (1.0% of their mean size), and 0.04 eV at worst."], "outcome": "The top is a saddle that was converged on DFT's forces, with a negative curvature along its mode. DFT relaxations from its two sides gave the structures before and after it. Those could stop at 0.05 eV/Å, so either may be a shelf and no true minimum.", "top_above_the_reactants_eV": {"covered": {"rev-vdW-DF2": 0.21, "r²SCAN+rVV10": 0.19, "optB88-vdW": 0.22, "RPBE": 0.1, "range": "0.12 eV, 67% of their mean size (0.03 eV without RPBE)"}}, "top_above_the_free_molecule_eV": {"covered": {"rev-vdW-DF2": -0.57, "r²SCAN+rVV10": -1.31, "optB88-vdW": -0.81, "RPBE": 0.47, "range": "1.78 eV, 225% of their mean size (0.74 eV without RPBE)", "signs": "differ, but only by RPBE's"}}, "rates": {"about": "By transition-state theory, at kT/h over the highest in free energy of the top and the two sides, with no tunnelling, diffusion or count of equivalent paths. Where two fragments meet, a constant is per site, and is to be multiplied by both coverages. The adsorbate's atoms vibrate harmonically on a rigid slab, with imaginary modes and those under 50 cm⁻¹ raised to that, which understates the entropy of what is loosely bound. They leave out the layer's own vibrations and the entropy of its arrangements. The products apart have no energy here, so no rise to them is counted.", "°C": [200, 300, 400], "forward": {"rev-vdW-DF2_zero_point_change_to_the_top_eV": 0.0, "rev-vdW-DF2_prefactor_over_the_top_at_300_°C_per_s": "1.6e+12", "log10_rate_constant_per_s": {"rev-vdW-DF2": [9.9, 10.3, 10.6], "r²SCAN+rVV10": [10.2, 10.5, 10.8], "optB88-vdW": [9.8, 10.2, 10.5], "RPBE": [11.1, 11.3, 11.4], "range": [1.3, 1.1, 0.9], "range_without_RPBE": [0.4, 0.3, 0.3]}}, "from_the_gas": {"about": "Of an ideal gas that is trapped at every collision, and then either leaves or takes this step, on 15 sites a nm². It assumes a free way to where the path begins, which may be a ready hole in the layer, so the real chance may be orders of magnitude lower.", "collisions_per_site_and_s_at_10_Pa": [5600.0, 5100.0, 4700.0], "log10_chance_per_collision_if_the_way_in_is_free": {"rev-vdW-DF2": [0.0, 0.0, 0.0], "r²SCAN+rVV10": [0.0, 0.0, 0.0], "optB88-vdW": [0.0, 0.0, 0.0], "RPBE": [-8.5, -7.5, -6.7], "range": [8.5, 7.5, 6.7], "range_without_RPBE": [0.0, 0.0, 0.0]}}}, "in_rev-vdW-DF2": {"apart": {"MoF6*": "F to 1 Mo; F to 2 Mo", "F*": "F to 2 Mo"}, "along_the_path": {"before": {"eV_against_the_top_on_the_structures_mesh": -0.21, "parting_Mo1–F7_Å": 2.05, "bonded": "F to 1 Mo; F to 2 Mo"}, "top": {"eV_against_the_top_on_the_structures_mesh": 0.0, "parting_Mo1–F7_Å": 2.76, "bonded": "F to 2 Mo (×2)"}, "after": {"eV_against_the_top_on_the_structures_mesh": -0.13, "parting_Mo1–F7_Å": 4.25, "bonded": "F to 2 Mo (×2)"}}, "at_the_top": {"bonds_to_the_slab_Å": {"F3–Mo(s)": [2.29, 2.56], "F7–Mo(s)": [2.15, 2.21]}, "own_bonds_Å": {"Mo1–F2": 1.87, "Mo1–F3": 2.08, "Mo1–F4": 1.83, "Mo1–F5": 1.82, "Mo1–F6": 1.84}, "bader_charge_e": -0.97, "bader_charges_e": {"Mo1": 2.62, "F2": -0.56, "F3": -0.71, "F4": -0.54, "F5": -0.53, "F6": -0.54, "F7": -0.69}, "work_function_eV": {"the_layer_alone": 5.55, "with_it": 6.11}, "moment_of_the_cell_μB": 1.37, "wavenumbers_cm-1": "32i 34 52 65 80 114 136 158 169 189 213 233 236 254 271 344 356 642 664 691 707", "to_the_nearest_spectators_Å": ["F3–F(l) 2.56", "F7–F(l) 2.59", "F7–F(l) 2.62"], "structure_Å": "Mo1 0.00 0.00 3.33; F2 -0.80 0.27 5.00; F3 1.00 -0.28 1.53; F4 -1.60 -0.56 2.63; F5 0.95 1.55 3.51; F6 0.95 -1.46 3.92; F7 -0.85 1.69 1.32; Mo(s) 1.01 -0.76 -0.71; Mo(s) 1.98 1.50 -0.03; Mo(s) -1.00 1.10 -0.74; Mo(s) -0.13 3.32 0.01; F(l) -1.08 -0.83 0.14; F(l) -3.09 1.11 0.17; F(l) 1.45 2.95 1.33"}}, "notes": ["On the clean face's lowest proposed path DFT found no saddle, as it only falls towards the products, so there is no top to compare.", "In RPBE the reactant lies above the free molecule at this structure, so barriers and rates from that state mean little there."], "doubts": ["The barrier to getting through the layer from the gas has no estimate here, and may be what limits this step.", "Some of these results are doubtful; see the notes after them."], "notes_on_the_results": {"doubts": ["On PET-MAD 10 of 56 starts of MoF6* broke up, so it may split where it reaches the slab, as most of those starts put it in a ready hole in the layer. Its state is only the lowest that stayed whole."]}, "run_times": ["a search for a fragment's layers with the learned potential PET-MAD (92 atoms): 2,393 s on 16 vCPUs (AMD EPYC).", "anneals by molecular dynamics, and relaxations with a learned potential, and not DFT (78 atoms): 131 s on one shared H100.", "relaxations with a learned potential, and not DFT (78 atoms): 2 s on one shared H100.", "rev-vdW-DF2 relaxation of a slab in our DFT code, 4 runs (78 atoms): 88 to 220 s each on 16 vCPUs (AMD EPYC).", "rev-vdW-DF2 single point on a slab in our DFT code, with a search for lower electronic states, 4 runs (78 to 85 atoms): 43 to 1,509 s each on 16 vCPUs (AMD EPYC, Intel Xeon).", "a search for a fragment's poses with the learned potential PET-MAD (73 atoms): 2,243 s on 16 vCPUs (Intel Xeon).", "a search for a step's saddles with the learned potential PET-MAD, 2 runs (73 to 85 atoms): 994 to 1,289 s each on 16 vCPUs (AMD EPYC, Intel Xeon).", "a search for a fragment's poses among spectators with the learned potential PET-MAD (85 atoms): 681 s on 16 vCPUs (Intel Xeon).", "rev-vdW-DF2 search for a saddle and its ends in our DFT code, with the learned potential PET-MAD choosing the steps (85 atoms): 1,732 s on 16 vCPUs (Intel Xeon).", "r²SCAN+rVV10 single point on a slab in our DFT code, with a search for lower electronic states, 2 runs (78 to 85 atoms): 185 to 3,668 s each on 16 vCPUs (AMD EPYC, Intel Xeon).", "optB88-vdW single point on a slab in our DFT code, with a search for lower electronic states, 2 runs (78 to 85 atoms): 50 to 909 s each on 16 vCPUs (AMD EPYC, Intel Xeon).", "RPBE single point on a slab in our DFT code, with a search for lower electronic states, 2 runs (78 to 85 atoms): 104 to 937 s each on 16 vCPUs (Intel Xeon).", "rev-vdW-DF2 force constants of an adsorbate by finite differences in our DFT code, 2 runs (85 atoms): 556 to 912 s each on 16 vCPUs (AMD EPYC)."]}